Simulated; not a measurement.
{"material": "amorphous SiO₂/largely crystalline HfO₂ with an oxide layer of 75% Ga and 25% Ba", "family": "dipole layers between amorphous silica and largely crystalline hafnia", "design": {"dopant": "Ga", "codopant": "Ba", "share": 25}, "added_cations_1e14_per_cm2": {"Ba": 1.81, "Ga": 5.44}, "method": "Learned potentials made this structure. NEP89 quenched the two films, and PET-MAD relaxed them, and then, with every mass set to 25 u, melted the middle of the stack at 5000 K, held it at 3200 K for 4.5 ps, cooled it to 1400 K in 9 ps and then to 100 K, and relaxed it. r²SCAN at 500 eV (PAW, Γ point, dipole correction) then relaxed it for up to 12 steps, towards 0.12 eV/Å. Atoms tagged 0 stayed where the potentials put them, and those tagged 2 moved as one body. The undoped stacks' and crystalline oxides' values were calculated beforehand in the DFT code, with the same PAW files. A threshold shift is the vacuum step of a blank, which is the same stack with a layer of HfO₂, less this stack's.", "check_against_measurements": "This method missed its check: for six elements, differences between mean shifts were 0.32 V off, where 0.25 was allowed and predicting no change gives 0.44. That supports a large change's direction, and not its size. The other quantities are unchecked. No measured shift was compared for Ba. No measured shift was compared for Ga.", "limits": "There is no silicon channel, gate metal or fixed charge, and the layer was put at the interface by hand. The potentials have no explicit long-range electrostatics. PET-MAD's energies favour large dipoles more than r²SCAN's do, so it probably exaggerates differences between layers. The slab's free faces can set its gap. The melt's height is fixed by an assumed volume for each oxide, which the added thickness mostly repeats.", "note": "This is one small glass. Its step scatters from glass to glass by 0.6 to 1.2 V, depending on the layer, so only the mean of many is a prediction. A state's shares are as the DFT code divides it among the atoms, and another division would give other shares.", "zero_of_the_shifts": "The blank only adds HfO₂ to HfO₂, which should shift nothing, yet its vacuum step lies 0.26 ± 0.05 V from that of the stack with no layer, for an unknown cause. So the zero of these shifts is unsure by about that much, and those from the blank were mostly more negative than the measured ones.", "threshold_shift_of_all_cells_V": {"mean": -0.39, "standard_error": 0.079, "cells": 128, "mean_from_the_stack_with_no_layer": -0.126}, "r2SCAN": {"vacuum_step_hafnia_less_silica_eV": 0.08, "slab_gap_eV": 3.477, "highest_filled_state_shares": {"O": 0.95, "Si": 0.0, "Hf": 0.05, "Ga": 0.0, "Ba": 0.0}, "lowest_empty_state_shares": {"O": 0.63, "Si": 0.2, "Hf": 0.02, "Ga": 0.14, "Ba": 0.02}, "threshold_shift_V": -1.688, "largest_force_left_eV_per_angstrom": 1.827, "dopants": {"Ba": {"effective_coordination_number": 5.77, "oxygen_bond_angstrom": 2.787, "share_of_its_oxygens_on_Si": 0.9, "share_of_its_oxygens_on_Hf": 0.4}, "Ga": {"effective_coordination_number": 4.01, "oxygen_bond_angstrom": 1.861, "share_of_its_oxygens_on_Si": 0.7, "share_of_its_oxygens_on_Hf": 0.43}}, "Si_O_Si_bridges": 36, "oxygens_on_one_Si": 24, "O_O_bonds": 0}, "structure_from_the_learned_potentials": {"cell_angstrom": [10.5, 10.5, 29.0], "elements": "O O O Si O Si O Si O O O Si Si O Si O Si O O Si O O O Si Si O O O Si Si O Si O Si O Si O Si O Si O O Si O Si O O O O Si O O O O O O O O O O Si O Si O Si O O O O O Si O Hf Hf O Hf O O O O O O Hf O Hf Hf O Hf O Hf O O O O O Hf Hf Hf O O Hf O Hf O O O O Hf Hf O O O Hf O O O Hf O O Hf O O O Hf O O O O O O Hf O Hf O O O Hf O O Hf O O Hf O Ga Ga Ga Ba Ga Ga O Ga O Ba O O O O O O O O O", "tags": "1110100110100011111010010000001110010101011001001011010100111100100011102221121221221211112211121112121211212121221211222122212121112122121212211111111111111111111", "positions_angstrom": [[2.531, 5.914, 10.071], [9.361, 4.111, 19.252], [4.435, 0.219, 9.875], [3.048, 6.274, 8.598], [5.606, 5.45, 9.736], [3.704, 4.766, 6.133], [3.866, 1.414, 7.643], [6.902, 8.446, 11.791], [4.254, 0.873, 12.37], [5.513, 8.206, 5.518], [10.145, 3.459, 13.874], [8.765, 9.824, 6.451], [5.03, 0.634, 8.46], [2.208, 0.648, 5.694], [4.707, 10.196, 11.396], [8.413, 8.306, 12.224], [5.633, 6.998, 9.17], [5.881, 3.001, 10.795], [8.916, 1.743, 9.806], [8.962, 6.721, 6.642], [5.968, 7.863, 13.104], [8.94, 5.704, 7.921], [10.147, 10.12, 5.606], [2.74, 5.071, 11.395], [7.987, 1.631, 8.437], [7.657, 6.452, 5.671], [0.04, 3.918, 9.079], [5.44, 9.821, 7.568], [5.764, 9.775, 5.961], [8.961, 4.293, 8.718], [6.32, 9.961, 11.605], [9.956, 2.709, 15.309], [0.94, 1.466, 9.029], [3.611, 1.467, 6.043], [2.461, 5.691, 5.53], [5.263, 4.991, 13.173], [8.666, 0.412, 7.64], [3.363, 3.181, 14.654], [1.766, 6.825, 7.776], [0.826, 10.378, 9.166], [6.324, 6.992, 7.715], [8.053, 4.47, 10.071], [8.161, 0.742, 16.22], [6.371, 1.542, 8.51], [6.106, 6.777, 6.11], [4.717, 3.472, 13.509], [8.414, 3.063, 7.788], [5.112, 5.533, 5.707], [0.49, 9.668, 10.476], [1.471, 6.856, 6.168], [6.427, 7.76, 10.36], [0.448, 7.919, 15.172], [4.819, 0.511, 5.366], [4.038, 5.78, 12.27], [8.879, 8.308, 7.047], [3.63, 2.045, 15.769], [3.632, 4.993, 7.753], [3.628, 3.132, 5.72], [3.09, 3.541, 11.11], [0.294, 2.347, 11.43], [2.038, 8.354, 15.308], [10.0, 3.889, 16.383], [1.202, 9.896, 6.113], [1.726, 8.403, 5.633], [6.526, 4.452, 10.639], [1.096, 9.805, 7.717], [4.09, 7.516, 8.796], [7.354, 10.024, 5.634], [2.976, 7.379, 14.304], [5.45, 5.786, 14.51], [10.442, 2.436, 9.887], [10.402, 6.494, 5.9], [4.064, 9.529, 23.2], [9.32, 9.524, 23.212], [5.21, 0.776, 23.634], [2.85, 9.728, 19.261], [1.369, 2.661, 18.279], [0.284, 2.524, 21.816], [6.597, 0.488, 16.539], [5.536, 6.028, 21.815], [5.206, 4.279, 23.629], [2.15, 9.871, 14.732], [4.06, 6.026, 23.199], [8.066, 2.525, 21.629], [5.649, 0.833, 18.299], [1.401, 0.776, 22.097], [7.013, 4.306, 20.078], [6.003, 7.828, 18.166], [5.357, 7.635, 16.218], [2.828, 5.976, 19.506], [0.287, 9.526, 21.817], [8.062, 6.028, 21.628], [3.911, 1.281, 19.141], [9.832, 6.367, 17.83], [6.905, 7.799, 20.025], [1.396, 7.775, 22.093], [8.467, 6.043, 19.529], [8.152, 2.464, 19.497], [7.048, 6.0, 18.076], [2.77, 0.781, 23.573], [9.47, 8.115, 16.681], [10.463, 7.771, 23.627], [5.638, 4.519, 18.462], [5.206, 7.777, 23.631], [6.576, 5.023, 12.211], [7.803, 8.723, 17.825], [8.024, 0.777, 23.591], [3.717, 6.077, 16.237], [4.061, 2.526, 23.202], [6.885, 0.65, 19.854], [2.809, 6.023, 21.61], [1.457, 4.518, 19.974], [1.398, 4.274, 22.095], [2.815, 9.537, 21.612], [8.924, 9.918, 15.656], [5.541, 9.529, 21.82], [0.43, 4.551, 17.991], [4.501, 6.464, 18.485], [2.767, 4.278, 23.568], [9.318, 2.522, 23.212], [0.281, 6.023, 21.812], [9.508, 7.675, 20.102], [8.021, 7.777, 23.585], [6.652, 4.277, 22.111], [10.463, 4.273, 23.63], [10.221, 9.412, 18.127], [2.814, 2.524, 21.611], [2.66, 7.895, 16.702], [2.767, 7.778, 23.563], [9.476, 0.853, 19.863], [8.678, 9.342, 19.627], [3.997, 4.149, 19.577], [9.316, 6.022, 23.211], [8.252, 7.16, 15.268], [8.02, 4.276, 23.585], [8.07, 9.534, 21.629], [0.312, 0.878, 18.276], [10.468, 0.774, 23.632], [2.144, 7.877, 19.803], [6.656, 0.778, 22.114], [2.872, 4.66, 14.996], [5.54, 2.527, 21.821], [6.651, 7.778, 22.112], [2.188, 5.485, 17.609], [1.058, 3.335, 12.737], [2.781, 2.702, 19.596], [6.525, 7.275, 14.898], [9.994, 10.319, 13.104], [2.272, 0.822, 15.845], [4.428, 2.526, 11.787], [2.093, 0.006, 17.519], [4.072, 7.685, 12.926], [0.53, 1.536, 15.754], [9.684, 6.165, 13.427], [1.546, 0.609, 19.978], [8.861, 1.43, 17.573], [3.826, 8.859, 11.621], [6.506, 2.677, 18.233], [4.866, 4.524, 16.703], [4.797, 9.42, 18.624], [8.53, 1.897, 15.079], [2.343, 2.453, 13.62], [1.395, 5.113, 12.279]]}, "structure_after_r2SCAN": {"cell_angstrom": [10.5, 10.5, 29.0], "elements": "O O O Si O Si O Si O O O Si Si O Si O Si O O Si O O O Si Si O O O Si Si O Si O Si O Si O Si O Si O O Si O Si O O O O Si O O O O O O O O O O Si O Si O Si O O O O O Si O Hf Hf O Hf O O O O O O Hf O Hf Hf O Hf O Hf O O O O O Hf Hf Hf O O Hf O Hf O O O O Hf Hf O O O Hf O O O Hf O O Hf O O O Hf O O O O O O Hf O Hf O O O Hf O O Hf O O Hf O Ga Ga Ga Ba Ga Ga O Ga O Ba O O O O O O O O O", "tags": "1110100110100011111010010000001110010101011001001011010100111100100011102221121221221211112211121112121211212121221211222122212121112122121212211111111111111111111", "positions_angstrom": [[2.534, 5.897, 10.048], [8.691, 4.8, 18.81], [4.326, 0.383, 9.85], [3.048, 6.274, 8.598], [5.601, 5.48, 9.725], [3.704, 4.766, 6.133], [3.866, 1.414, 7.643], [6.753, 8.603, 11.697], [4.13, 1.018, 12.419], [5.513, 8.206, 5.518], [9.968, 3.68, 13.54], [8.765, 9.824, 6.451], [5.03, 0.634, 8.46], [2.208, 0.648, 5.694], [4.569, 10.393, 11.376], [8.264, 8.518, 12.104], [5.618, 7.016, 9.16], [5.836, 3.064, 10.909], [8.96, 1.743, 9.798], [8.962, 6.721, 6.642], [5.741, 8.061, 12.931], [8.94, 5.704, 7.921], [10.147, 10.12, 5.606], [2.669, 5.226, 11.479], [7.987, 1.631, 8.437], [7.657, 6.452, 5.671], [0.04, 3.918, 9.079], [5.44, 9.821, 7.568], [5.764, 9.775, 5.961], [8.961, 4.293, 8.718], [6.189, 10.127, 11.493], [9.536, 3.224, 15.018], [0.98, 1.481, 9.033], [3.611, 1.467, 6.043], [2.461, 5.691, 5.53], [5.224, 5.278, 13.197], [8.666, 0.412, 7.64], [3.319, 3.821, 15.044], [1.766, 6.825, 7.776], [0.815, 10.408, 9.15], [6.324, 6.992, 7.715], [8.016, 4.459, 10.052], [7.634, 1.357, 15.813], [6.371, 1.542, 8.51], [6.106, 6.777, 6.11], [4.605, 3.813, 13.698], [8.414, 3.063, 7.788], [5.112, 5.533, 5.707], [0.356, 9.65, 10.406], [1.471, 6.856, 6.168], [6.357, 7.893, 10.265], [0.062, 8.539, 14.898], [4.819, 0.511, 5.366], [3.949, 6.016, 12.299], [8.879, 8.308, 7.047], [3.47, 2.513, 16.055], [3.632, 4.993, 7.753], [3.628, 3.132, 5.72], [3.03, 3.653, 11.443], [0.416, 2.414, 11.43], [1.63, 9.018, 15.01], [9.551, 4.588, 15.879], [1.202, 9.896, 6.113], [1.726, 8.403, 5.633], [6.504, 4.501, 10.665], [1.096, 9.805, 7.717], [4.09, 7.516, 8.796], [7.354, 10.024, 5.634], [2.52, 7.884, 14.052], [5.509, 6.026, 14.522], [10.494, 2.457, 9.907], [10.402, 6.494, 5.9], [3.387, 10.286, 22.785], [8.644, 10.281, 22.797], [4.534, 1.533, 23.219], [2.315, 10.469, 18.928], [0.841, 3.413, 17.952], [-0.392, 3.281, 21.401], [6.065, 1.129, 16.056], [4.86, 6.785, 21.4], [4.53, 5.035, 23.214], [1.716, 10.506, 14.393], [3.383, 6.782, 22.785], [7.39, 3.281, 21.214], [4.954, 1.606, 17.708], [0.725, 1.533, 21.683], [6.332, 5.038, 19.653], [5.405, 8.572, 17.733], [4.855, 8.197, 15.767], [2.224, 6.722, 19.115], [-0.389, 10.282, 21.402], [7.385, 6.784, 21.214], [3.381, 1.93, 18.946], [9.283, 7.05, 17.515], [6.183, 8.491, 19.595], [0.72, 8.531, 21.679], [7.816, 6.773, 19.127], [7.524, 3.118, 19.082], [6.425, 6.673, 17.61], [2.094, 1.537, 23.158], [9.036, 8.819, 16.398], [9.787, 8.527, 23.212], [5.035, 5.193, 18.057], [4.53, 8.533, 23.216], [6.497, 5.173, 12.182], [7.26, 9.36, 17.414], [7.348, 1.533, 23.176], [3.139, 6.74, 15.966], [3.385, 3.282, 22.787], [6.237, 1.366, 19.318], [2.133, 6.779, 21.196], [0.764, 5.39, 19.55], [0.721, 5.031, 21.68], [2.139, 10.294, 21.198], [8.456, 10.542, 15.296], [4.865, 10.286, 21.406], [-0.171, 5.254, 17.664], [3.921, 7.081, 17.956], [2.09, 5.034, 23.154], [8.642, 3.278, 22.797], [-0.395, 6.78, 21.397], [8.791, 8.424, 19.698], [7.345, 8.533, 23.171], [5.975, 5.033, 21.696], [9.787, 5.03, 23.215], [9.668, 10.145, 17.826], [2.138, 3.28, 21.196], [2.256, 8.608, 16.408], [2.091, 8.535, 23.148], [8.868, 1.609, 19.47], [8.036, 10.139, 19.226], [3.387, 4.878, 19.184], [8.639, 6.779, 22.796], [7.989, 7.7, 15.052], [7.344, 5.032, 23.17], [7.394, 10.29, 21.215], [-0.214, 1.587, 17.872], [9.791, 1.53, 23.218], [1.596, 8.604, 19.396], [5.98, 1.534, 21.7], [2.436, 5.229, 14.725], [4.864, 3.283, 21.407], [5.975, 8.534, 21.697], [1.555, 6.241, 17.196], [1.113, 3.508, 12.762], [2.263, 3.371, 19.186], [6.274, 7.686, 14.783], [9.613, 10.59, 12.834], [1.905, 1.484, 15.515], [4.459, 2.703, 12.06], [1.561, 0.656, 17.185], [3.846, 7.977, 12.84], [0.059, 2.126, 15.71], [9.61, 6.375, 13.596], [0.943, 1.357, 19.585], [8.287, 2.084, 17.172], [3.637, 9.086, 11.485], [5.934, 3.395, 17.747], [4.064, 4.864, 16.33], [4.208, 10.155, 18.099], [8.088, 2.518, 14.712], [2.248, 2.844, 14.088], [1.258, 5.307, 12.216]]}, "run_times": ["melt and quench of 2 cells with the learned potential PET-MAD, 64 runs (163 atoms): 2,168 to 7,586 s each on 4 vCPUs (AMD EPYC, Intel Xeon).", "r²SCAN relaxation, 128 runs (163 atoms): 116 to 710 s each on 16 vCPUs (AMD EPYC, Intel Xeon).", "HSE06 single point, 4 runs (163 atoms): 454 to 679 s each on 16 vCPUs (AMD EPYC)."]}